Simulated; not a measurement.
{"series": "Ni(C2H4)Cl* → NiCl* + C2H4*, on the clean faces of conductors", "what_changes": "the face", "about": "These values are gathered from the members' own records, and the series may have further members that aren't given here. A pair of members is compared in the methods that have both. The methods disagree on it if two put it in opposite orders, each by more than any stated margin, and it's otherwise too close to tell if one is within that margin. Signs are counted likewise. A percentage is null where the mean size is within the margin. Agreement between methods doesn't show that they're right.", "quantities": [{"quantity": "the reaction's energy, in eV", "methods_and_checks": ["Plane-wave PAW DFT. rev-vdW-DF2 made the structures and vibrations, from starts that learned potentials proposed, and r²SCAN+rVV10, optB88-vdW and RPBE are single points on those structures. optB88-vdW is close kin to rev-vdW-DF2, so their agreement shows little, and RPBE has no dispersion, so it binds large fragments too weakly. A star marks what is adsorbed. Each fragment is alone in its cell on a clean face, where a film that grows is crowded and rough. Energies are electronic, with no zero-point energy unless they say so. Against 9 binding energies of H, O and small molecules on Ru, Rh and Ir, derived from measurements, the mean absolute error was 0.33 eV (29% of the mean size) in rev-vdW-DF2, 0.49 (43%) in r²SCAN+rVV10, 0.33 (29%) in optB88-vdW and 0.29 (25%) in RPBE. In rev-vdW-DF2, all of them were too strong. RPBE's error is mostly that of NH₃ and two alkanes, which it binds too weakly or not at all. In rev-vdW-DF2, 7 differences between them of over 0.2 eV (0.61 on average) were 25% off, and 100% had the right sign. So rev-vdW-DF2 missed our pass mark (0.2 eV and 25%, with differences under 50% off and 85% right in sign). Trends between faces are barely tested. No measured case had a halogen, a precursor or a large ligand, or was on Mo or a compound. In all 26 whole reactions that were checked against tabulated enthalpies (of metal halides, carbonyls and RuO₄), all four methods put the way from the gaseous precursor to the film too far uphill, by a mean 1.6 to 1.9 eV a molecule (47% to 57% of the mean size). Their spread doesn't show this error, and how it's shared among the steps is unknown."], "members": [{"member": "Ni(111)", "rev-vdW-DF2": 0.35, "r²SCAN+rVV10": 0.32, "optB88-vdW": 0.38, "RPBE": 0.55}, {"member": "NiAl(100)", "rev-vdW-DF2": -0.24, "r²SCAN+rVV10": -0.13, "optB88-vdW": -0.28, "RPBE": -0.37}, {"member": "NiAl(110)", "rev-vdW-DF2": 0.71, "r²SCAN+rVV10": 0.73, "optB88-vdW": 0.74, "RPBE": 0.82}, {"member": "Ni₂Al₃(10-11)", "rev-vdW-DF2": -0.45, "r²SCAN+rVV10": -0.39, "optB88-vdW": -0.49, "RPBE": -0.52}], "agreement": {"margin": 0.05, "all methods but RPBE": {"on_each_member's_sign": {"agree": 4, "disagree": 0}, "on_each_pair's_order": {"agree": 6, "disagree": 0}}, "all methods": {"on_each_member's_sign": {"agree": 4, "disagree": 0}, "on_each_pair's_order": {"agree": 6, "disagree": 0}}, "r²SCAN+rVV10 against rev-vdW-DF2": {"on_each_member's_sign": {"agree": 4, "disagree": 0}, "on_each_pair's_order": {"agree": 6, "disagree": 0}, "mean_difference": 0.04, "mean_absolute_difference_as_percent_of_the_mean_size": 12.6, "mean_absolute_difference_in_changes_between_members_as_percent_of_their_mean_size": 11.3}, "optB88-vdW against rev-vdW-DF2": {"on_each_member's_sign": {"agree": 4, "disagree": 0}, "on_each_pair's_order": {"agree": 6, "disagree": 0}, "mean_difference": -0.005, "mean_absolute_difference_as_percent_of_the_mean_size": 8.0, "mean_absolute_difference_in_changes_between_members_as_percent_of_their_mean_size": 6.9}, "RPBE against rev-vdW-DF2": {"on_each_member's_sign": {"agree": 4, "disagree": 0}, "on_each_pair's_order": {"agree": 6, "disagree": 0}, "mean_difference": 0.0275, "mean_absolute_difference_as_percent_of_the_mean_size": 29.1, "mean_absolute_difference_in_changes_between_members_as_percent_of_their_mean_size": 28.7}}}, {"quantity": "the barrier, as the rise from the reactants to the highest of them, the top and the products, in eV", "methods_and_checks": ["Plane-wave PAW DFT. rev-vdW-DF2 made the structures and vibrations, from starts that learned potentials proposed, and r²SCAN+rVV10, optB88-vdW and RPBE are single points on those structures. optB88-vdW is close kin to rev-vdW-DF2, so their agreement shows little, and RPBE has no dispersion, so it binds large fragments too weakly. A star marks what is adsorbed. Each fragment is alone in its cell on a clean face, where a film that grows is crowded and rough. Energies are electronic, with no zero-point energy unless they say so. Against 15 barriers of small molecules on Ru, Rh, Ir and NiAl, derived from measurements (three are those of functionals that match molecular beams, one of them RPBE), the mean absolute error was 0.41 eV (46% of the mean size) in rev-vdW-DF2, 0.50 (55%) in r²SCAN+rVV10, 0.35 (39%) in optB88-vdW and 0.16 (18%) in RPBE. On average rev-vdW-DF2 put the 7 from the gas 0.56 eV (77%) too low, the 5 splittings on the surface 0.29 eV (31%) too low and the 3 recombinations 0.28 eV (22%) too high. In rev-vdW-DF2, 29 differences between them of over 0.2 eV (0.87 on average) were 58% off, and 86% had the right sign. So rev-vdW-DF2 missed our pass mark (0.2 eV and 25%, with differences under 50% off and 85% right in sign). RPBE met it. Trends between faces are barely tested. No measured case had a halogen, a precursor or a large ligand, or was on Mo or a silicide. In all 26 whole reactions that were checked against tabulated enthalpies (of metal halides, carbonyls and RuO₄), all four methods put the way from the gaseous precursor to the film too far uphill, by a mean 1.6 to 1.9 eV a molecule (47% to 57% of the mean size). Their spread doesn't show this error, and how it's shared among the steps is unknown."], "members": [{"member": "Ni(111)", "rev-vdW-DF2": 0.47, "r²SCAN+rVV10": 0.42, "optB88-vdW": 0.51, "RPBE": 0.72}, {"member": "NiAl(100)", "rev-vdW-DF2": 0.58, "r²SCAN+rVV10": 0.65, "optB88-vdW": 0.57, "RPBE": 0.58}, {"member": "NiAl(110)", "note": "On the lowest proposed path DFT couldn't converge this step's saddle, so the barrier is only an estimate, which may be too high or too low.", "rev-vdW-DF2": 0.96, "r²SCAN+rVV10": 1.08, "optB88-vdW": 0.88, "RPBE": 0.87}, {"member": "Ni₂Al₃(10-11)", "r²SCAN+rVV10": 0.81, "optB88-vdW": 0.67, "RPBE": 0.72}]}]}